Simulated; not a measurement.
{"formula": "Ca7InN4", "space_group": "Pbam", "property": "orbital make-up of the electronic states", "method": {"name": "r²SCAN, with Löwdin's projections of the states", "program": "our DFT code", "known_error": "In our tests on 61 crystals, our DFT code and VASP agreed within 0.05 eV on a centre and 1 point on a share nine times in ten, but another choice of orbitals often changes a share by 10 to 60% of itself, and typically moves a centre by 0.1 eV, or by 0.3 for an early metal's d and 0.7 for a metal's p."}, "notes": ["Our DFT code projects the states on free atoms' orbitals, made orthogonal by Löwdin's method, and our own script averages over energy, so counts and shares are approximate.", "A shell's centre is the mean energy of the middle 80% of its filled states, over all its element's atoms, and its marks are the means around their 10% and 90% points. Its count includes its share of the bonds, so a formally empty shell has one too.", "What a shell has below the lowest energy that is counted, as in the 2s bands of N, O and F, is left out, so its count can be short.", "Energies are from the Fermi level, and states are counted down to −12 eV, or −17 for In 5s. A shell may have gaps between its marks, so its centre is a mean and needn't be a level. Weight in a distant band can pull a mark far out, and the centre too.", "Densities of states are of both spins, and are converged to about 5%, except beside narrow peaks and in dips. Those at the Fermi level are averaged over about 0.1 eV, so beside a steep edge they take in its tail.", "The rest of the states lies in shells that aren't named, such as most elements' outer s, or in no orbital, as between the atoms. Most metals' empty p shells aren't projected on, so their neighbours' counts and shares take in part of that weight.", "The empty d shell of Ca is projected on for the shares, and not for the counts.", "The d shell of Ca is wide enough to take in part of the neighbours' states, so its weight at the Fermi level can be too high.", "These states are calculated without spin–orbit coupling, which would split In 5p."], "caution": "The crystal's structure or ground state is in some doubt; see the notes after the results.", "values": {"filled_shells": {"In 5s": {"electrons_per_atom": 1.6, "centre_eV": -5.1, "lower_mark_eV": -6.1, "upper_mark_eV": -3.2}, "In 5p": {"electrons_per_atom": 2.7, "centre_eV": -1.13, "lower_mark_eV": -3.1, "upper_mark_eV": -0.3}, "N 2p": {"electrons_per_atom": 4.9, "centre_eV": -1.34, "lower_mark_eV": -2.2, "upper_mark_eV": -0.8}}, "states_at_the_fermi_level_per_eV_per_atom": 0.11, "shares_at_the_fermi_level_percent": {"In 5p": 53, "Ca 3d": 24, "N 2p": 11, "In 5s": 4, "the rest": 7}, "states_at_the_fermi_level_per_eV_per_atom_of_its_element": {"Ca 3d": 0.046, "In 5s": 0.058, "In 5p": 0.71, "N 2p": 0.037}}, "structure": {"cell": {"a": 11.601, "b": 12.006, "c": 3.603}, "sites": [["Ca", "2a", 0, 0, 0], ["Ca", "4g", 0.2354, 0.1717, 0], ["Ca", "4h", 0.0212, 0.7667, 0.5], ["Ca", "4h", 0.2325, 0.929, 0.5], ["In", "2c", 0, 0.5, 0], ["N", "4g", 0.1411, 0.8322, 0], ["N", "4h", 0.13, 0.1019, 0.5]], "relaxed_in": "r²SCAN", "starting_structure": "a calculated one from the Alexandria database"}, "ground_state": {"method": "r²SCAN", "program": "our DFT code", "energy_above_hull_meV_per_atom": 9, "magnetic_order": "antiferromagnetic"}, "notes_on_the_results": {"notes": ["Within 1.5 eV of the Fermi level the density of states, per eV and atom and averaged over about 0.1 eV, is highest (2.75) at −1.10 eV. It stays above half of that from −1.28 to −0.88 eV. Unaveraged, it is under 0.002, as in a gap or a very light band, from about +0.93 to +1.28 eV.", "The remaining notes are on the crystal's structure and ground state.", "Only some starts reach its moments, and DFT often gives such a metal moments that the real one lacks, so this one's may not be real.", "The ground state's bands, in r²SCAN, touch or overlap only slightly, and that functional can close a real gap."]}, "run_times": {"this_property": ["Our DFT code, r²SCAN single point with density of states, 2 runs (48 atoms, 45 k-points, 324-point k-mesh for the density of states, spin-polarised): 7.2 to 8.8 min each on 16 vCPUs (AMD EPYC).", "Of these, the runs added for the analysis of the shells (methods run: r²SCAN) used 2.4 vCPU-hours.", "Of these, the runs added for the analysis of the Fermi level (methods run: r²SCAN) used 1.9 vCPU-hours.", "A calculation may also rest on runs that weren't added for it."]}}